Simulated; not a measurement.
{"formula": "La2Rh3In", "space_group": "R-3m", "property": "optical response and colour of a metal", "method": {"name": "r²SCAN", "program": "dft", "known_error": "In our tests on 21 metals, its reflectance near 633 nm missed the measured one by 4 percentage points in the median, but by 19 to 28 in copper, TiN and AuAl₂, and in an earlier test by 38 in VN."}, "notes": ["The spectrum is that of independent particles, without local fields or spin–orbit coupling. The free electrons' damping isn't calculated, but taken as 0.1 eV. The transitions between bands are smeared by 0.1 eV, and their lifetimes, which would smooth peaks and dips, are left out.", "A reflectance is a flat surface's at normal incidence, and the colour is that of its mirror reflection in daylight. They and ε are means over polarisations. The film is free-standing and has that mean ε, and the sunlight is AM1.5G. The sphere is far smaller than the wavelength, and a value for a range is a mean over photon energy.", "r²SCAN misplaces the f levels of La, so the transitions from or to them are unreliable.", "The lowest plasmon is taken as the first energy at which ε₁ rises through zero with an ε₂ under 2, or under 5 if that zero is sharp. The strongest peak of energy loss can lie far higher. Over 8 eV ε₁ often grazes zero, so the plasmon can be many eV wide, and another zero could have counted. Its energy hasn't been tested against measurement."], "values": {"unscreened_plasma_energy_of_free_electrons_eV": 3.52, "least_unscreened_plasma_energy_over_polarisations_eV": 3.35, "polarisation_of_plasmon_and_onset": "along c", "lowest_plasmon_eV": 11.89, "interband_onset_eV": null, "reflectance_percent": {"450 nm": 53, "550 nm": 51, "633 nm": 57, "650 nm": 57}, "permittivity_at_633_nm": {"ε1": -0.98, "ε2": 24}, "interband_ε2": {"0.5 eV": 42, "0.75 eV": 34, "1 eV": 35, "1.25 eV": 37, "1.5 eV": 29, "2 eV": 22, "3 eV": 18, "5 eV": 8.4}, "plasmonic_quality_−ε1/ε2_at_633_nm": 0.04, "colour_CIELAB": {"L*": 78, "a*": 4, "b*": 0, "C*": 4}, "sunlight_absorbed_by_an_opaque_piece_percent": 43, "daylight_through_a_10_nm_film_percent": 23, "width_of_hyperbolic_range_eV": 0.0, "absorption_of_a_small_sphere_in_water_um2_per_um3": {"400 to 700 nm": 13, "700 to 1350 nm": 4.2}, "mean_interband_ε2_from_800_to_2500_nm": 35}, "structure": {"cell": {"a": 5.875, "c": 12.347}, "sites": [["La", "6c", 0, 0, 0.3646], ["Rh", "9d", 0.5, 0, 0.5], ["In", "3a", 0, 0, 0]], "relaxed_in": "r²SCAN", "starting_structure": "a guess, made by putting other elements into a known structure and scaling its cell"}, "ground_state": {"method": "r²SCAN", "program": "dft", "energy_above_hull_meV_per_atom": 36, "magnetic_order": "none"}, "notes_on_the_results": {"notes": ["The free electrons' plasma energy is 3.52 eV (3.3 across c and 3.8 along c). The plasmon is given for light polarised along c, where the crystal conducts best. That polarisation's ε₁ first rises through zero at 0.71 eV, but with an ε₂ of 43 that is too damped to count as a plasmon. The lowest zero that is sharp, or has little loss, is the plasmon at 11.89 eV.", "For light polarised along c, the ε₂ of the transitions between bands is already over 1 at 0.3 eV, the lowest energy that is looked at, so no onset is given. A clear window, in which it stays under 1 just above the plasmon, is looked for only where the plasmon lies under 5 eV.", "At 633 nm, by axis, ε is −1.8 + 23i across c and 0.62 + 25i along c.", "The absorption of a small sphere of it in water has no strong, clear peak between 0.5 and 5 eV, but rises to 66 μm² per μm³ by 5 eV. The sphere's plasmon needs ε₁ near −3.5 and a small ε₂.", "From 1.82 eV to 2.22 eV, ε₁ is negative for one polarisation and positive for another, and that is the widest of several such stretches. But to count as hyperbolic it has to be larger in size than ε₂ in both, and no such range is 0.05 eV wide. Within that stretch it comes nearest at 2.14 eV, where ε is −1.6 + 18i across c and 1.9 + 22i along c."]}, "run_times": {"this_property": ["r²SCAN single point with independent-particle optics (6 atoms, 8×8×8 k-mesh, 120 bands, k·p interpolation between the k-points): 76 s on 4 vCPUs (AMD EPYC)."]}}